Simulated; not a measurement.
{"title": "Cl₂ breaking the Si–O back bond of (*O)₄Si, on bare α-quartz SiO₂(0001), closed by siloxane bridges", "sort": "cleavage of a back bond", "process": "chemical etching, by neutral molecules or atoms in a vacuum, with no ions, light or solvent", "equation": "(*O)₄Si + Cl₂(g) → (*O)₃SiCl + *OCl", "notation": "A star marks an atom that is bound to the rest of the solid, a dot a dangling bond, and (g) one molecule or atom in the gas.", "surface": "bare α-quartz SiO₂(0001), closed by siloxane bridges.", "molecules": ["Cl₂, chlorine"], "series": [{"series": "A molecule breaks one of a surface atom's bonds (the proton's relay: none; the surface: bare α-quartz SiO₂(0001), closed by siloxane bridges; the site: 1; the bond: to *O (a back bond); the atom's end groups: none; the atom's bonds to the solid: 4)", "what_changes": "the etchant", "here": "Cl₂"}, {"series": "A molecule breaks one of a surface atom's bonds (the etchant: Cl₂; the proton's relay: none; the surface: bare α-quartz SiO₂(0001), closed by siloxane bridges; the site: 1; the atom's end groups at first: none; the kind of bond: one to the solid; the earlier steps' gas: HF)", "what_changes": "the number of earlier steps on that atom", "here": "0, (*O)₄Si, bond to *O (a back bond)"}], "method": {"slab": "The slab was cut from the bulk crystal, with five planes of Si. Its lowest layers are held at the bulk's places, and their cut bonds are capped with OH. Its top was annealed with the learned potential PET-MAD-S 1.6, and r²SCAN+rVV10 then chose among several forms. For this record DFT relaxed all but the 56 held atoms of the slab's 126 (Si₃₅H₁₄O₇₇), in a periodic cell of 12.88 by 12.88 Å at 120° (1.44 nm²) that is 25 Å high. The cell's sides and the held atoms' places were set beforehand, with our DFT code, another plane-wave PAW code.", "dft": "Plane-wave PAW DFT in VASP 6.6.1, with a cutoff of 500 eV, the Γ point alone, Gaussian smearing of 0.01 eV and a dipole correction. Each gas is one molecule in a box, at the same cutoff. The PAW datasets are VASP's Cl_h, H_GW, O_GW_new and Si, whose projectors are applied in real space on slabs. Structures were converged on r²SCAN+rVV10's own forces, to 0.03 eV/Å unless a doubt says otherwise, by our optimiser, in which a learned potential only chooses the next point. Each energy is then a single point from a fresh start, with its total moment held at a whole number. Where a closed shell on a slab had orbitals that polarise easily, or a narrow gap, a start with opposed moments was tried too, and a triplet if that won, if the gap was narrow or, in r²SCAN+rVV10, if one atom had filled and empty levels close together. A molecule with a small gap was tried at other total moments. Other methods began from r²SCAN+rVV10's moments, and on a slab kept an open shell's total. The lowest state is given, and that search can miss a lower one. The values in HSE06-D3(BJ), rev-vdW-DF2 and RPBE are such single points on r²SCAN+rVV10's structures, and not those methods' own minima or saddles. RPBE has no dispersion term, so can put a state that dispersion binds, as it does a large adsorbed molecule, far too high. The values on a finer k-mesh are single points on the same structures. Short launches in RPBE start each run, seed its spins, and print the charges of r²SCAN+rVV10's orbitals, which they then hold still. Their energies and forces, of which VASP can warn, aren't used. HSE06's exact exchange is on VASP's coarser grid (PRECFOCK = Fast), which by an estimate puts about 1% of such cases off by 0.02 to 0.05 eV, or over 10% of a small value.", "search": "Paths were searched with the potential PET-MAD (PET-MAD-S 1.6, learned from r²SCAN without spin), with D3(BJ) added. From 4 choices of reacting atoms it relaxed 115 poses with the bonds half made, tried to climb from 14 of them to saddles, and drove the bonds from 26 other starts, and found 25 paths, repeats included. 6 of the lowest paths were then tried in DFT. The record gives one that runs downhill from the gas if there is one, and otherwise the lowest, preferring those without side reactions. Each saddle has a negative curvature in DFT, and was followed down on both sides. A lower path, or another reaction altogether, may exist. Any barrier between the gas and the path's start wasn't searched for in DFT. Beside those counts, a second search from 25 new starts, with another learned potential, offered DFT no further path. Paths that begin after some other reaction were refused. That was so for 3 of the first search's tries, so another reaction may come first. The lowest product was also sought by a second search, from new starts. Products with no other broken bond were also sought from every side of the bond. A further try sought open lines along which to lead the etchant to the bond, but none looked promising in PET-MAD, so DFT followed none.", "clusters": "A value “on a cluster” is the slab's in HSE06-D3(BJ), plus the named method's less HSE06-D3(BJ)'s on H6Cl2O4Si2, which is cut from each structure around the reacting atoms, with H on its 6 cut bonds. A gas is its own cluster. Those runs are PySCF's, all-electron and scalar-relativistic (X2C), with density fitting and no counterpoise correction. The functionals are in x2c-TZVPPall with added diffuse functions, and the VV10 and rVV10 terms are evaluated on densities that were converged without them. CCSD(T) is on restricted Hartree–Fock orbitals in x2c-TZVPPall, with a frozen core, and without the empty natural orbitals that MP2 and HSE06 hardly fill. MP2 adds those orbitals and the step to x2c-QZVPPall with diffuse functions, without extrapolating. Whatever the cluster leaves out, such as most of a molecule's binding by dispersion, stays the hybrid's. In six steps of deposition, ωB97M-V's values on a cluster lay a mean 0.07 eV (6%) from its values on the whole slab in our DFT code, mostly binding more, and 0.19 eV (25%) for one adsorption.", "zero_point_terms": "They are harmonic, from the vibrations of 8 atoms at and around the reacting bonds, with all the others held. DFT's are from central differences of 0.03 Å, which soften the turning of an X–H, so that a free H₂'s or HF's reads up to about 200i cm⁻¹. "}, "known_errors": ["Where 17 saddles from the same search were set against experiments, mostly for small molecules on silicon and metals, r²SCAN+rVV10's energy from the gas was off by 0.38 eV on average (70% of their mean size), and too low in 16. Against seven measured activation energies of eliminations from silanes, halodisilanes and germanes in the gas, r²SCAN+rVV10 with zero-point terms was off by 0.18 eV on average (8%), and missed our mark on the changes between like reactions (0.28 eV off, or about 100% of their mean size). On those molecules ωB97M-V (7%) and CCSD(T) (5%) met our marks. The highest step of one atom's removal didn't predict the measured activation energies of eight whole etches of Si and SiO₂, and missed our mark. Three of those, all by halogens or their atoms, had a stage for which no path to a stable product was found, and the other five were off by 0.8 eV on average (about 80%). These checks, and any counts of repeated searches, are from calculations in our DFT code, another code. The quickest 26 of 28 steps that were searched afresh in both codes had the same sort of outcome, though in one a search found only a part of the path. Their r²SCAN+rVV10 barriers and other energies differed by a mean 0.018 eV (under 2%), and by at most 0.05 eV but for two reaction energies (0.13 and 0.28 eV), whose searches probably found different products. The other 2 weren't compared.", "In a random 44 steps with a whole barrier, a harder search from another seed moved that by a mean 0.04 eV (3%), and lowered no highest saddle by over 0.05 eV, but in two it found only a barrier 0.3 or 0.5 eV (5 or 48%) higher. Of eight with a partial or stray path, it lowered one by 1.05 eV (75% of those barriers' mean). Of 11 with no barrier, it gave a saddle in one. ", "Energies are electronic ones, extrapolated to no smearing, with no zero-point, thermal or entropy terms and no spin–orbit coupling. They hold for this slab and coverage, and the slab's size wasn't varied for this case."], "doubts": ["In this step both of the molecule's halves form new bonds. A step in which one atom is taken and the rest escapes as a radical wasn't searched, and may be easier.", "Some of these results are doubtful; see the notes after them."], "reacting_bonds": {"mechanism_searched": "The reacting Si atom gains Cl, and the O atom from which it parts gains Cl.", "site_and_mechanism": "directly", "bonds_to_form": ["Si64–Cl127", "O120–Cl128"], "bonds_to_break": ["Cl127–Cl128", "Si64–O120"]}, "outcome": "The path reached no stable product. The atoms had to be dragged into the product's bonding, and fell out of it when they were let go. Any saddle among the states only leads to an intermediate on the way. But a separate search did find a product that holds, to which no path is given.", "values": [{"quantity": "barrier", "definition": "The path reached no stable product, so the barrier is unknown.", "eV": null}, {"quantity": "adsorption energy", "definition": "The energy of the path's start less that of the reactants apart. It's negative where the gas binds, before it reacts. Only places near the reacting sites were searched.", "eV": {"r²SCAN+rVV10": -0.18, "CCSD(T) on a cluster": -0.21, "HSE06-D3(BJ)": -0.22, "rev-vdW-DF2": -0.17, "RPBE": 0.08, "ωB97M-V on a cluster": -0.22, "r²SCAN+rVV10 on a finer k-mesh": -0.18}, "agreement": "The slab's 3 methods with dispersion agree on the sign, and span 0.05 eV, or 28% of r²SCAN+rVV10's value. RPBE, without dispersion, has the opposite sign to r²SCAN+rVV10.", "zero_point_term_to_add_eV": {"r²SCAN+rVV10": 0.01}}, {"quantity": "reaction energy to the lowest product found", "definition": "The same equation's energy, to the lowest product of a separate search over sites and conformers, which was built by rule and relaxed by DFT. No path to that product was calculated. Its route or site: directly. In it O62 is bonded to Si48 and Cl128; Si64 is bonded to O83, O120, O71 and Cl127; Cl127 is bonded to Si64; Cl128 is bonded to O62 and Si48. In the lowest product Cl128 lies 3.5 Å under Si64, where it may not get directly from the gas.", "eV": {"r²SCAN+rVV10": 2.12, "HSE06-D3(BJ)": 2.22, "rev-vdW-DF2": 2.06, "RPBE": 3.01, "r²SCAN+rVV10 on a finer k-mesh": 2.12}, "agreement": "The slab's 3 methods with dispersion agree on the sign, and span 0.16 eV, or 8% of r²SCAN+rVV10's value. RPBE, without dispersion, has the same sign as r²SCAN+rVV10."}], "notes": ["No rate is given, since the barrier or the vibrations that were calculated don't support one.", "CCSD(T) on a cluster gave no energy for the saddle. A closed shell or a doublet on the cluster can't stand for the slab's spin.", "ωB97M-V on a cluster gave no energy for the saddle. A closed shell or a doublet on the cluster can't stand for the slab's spin."], "states": {"about": "All of these are r²SCAN+rVV10's, unless a key names another method. An atom's number is its place in the cell, and a bonded neighbour is any atom within about 1.3 times the sum of the covalent radii, which at a saddle can be a mere contact. Energies count from the surface before the step, with any arriving gas far away. An imaginary wavenumber is from DFT's curvature along a direction that the optimiser's model gave, so its size is roughly a lower limit. An atom's moment is that within its Voronoi cell. A slab's gap and edges are those of the whole thin slab at its k-points, surface states and underside included, so they aren't the material's own. Where a molecule has no bound empty level, its LUMO is a state of its box. The dipole is the whole cell's, and is positive where its positive end is on top. Bader's charges are from VASP's smooth valence density, in basins that critic2 found, and in tests lay up to 0.23 e from those of our DFT code (about 6% of Si's, and 10% of H's). ", "in_order": [{"state": "the surface before the step", "is": "a minimum", "lengths_Å": {"Si64–O120": 1.61}, "bonded_neighbours_Å": {"Si64": "O71 1.60, O120 1.61, O83 1.61, O62 1.62", "O120": "Si85 1.60, Si64 1.61"}, "bader_charges_e": {"Si64": 3.24, "O120": -1.61}, "gap_eV": {"r²SCAN+rVV10": 6.52, "HSE06-D3(BJ)": 7.71}, "band_edges_from_the_vacuum_eV": {"r²SCAN+rVV10": {"highest_filled": -8.78, "lowest_empty": -2.26}, "HSE06-D3(BJ)": {"highest_filled": -9.71, "lowest_empty": -2.0}}, "dipole_e_Å": -0.36, "angles_deg": {"Si64–O120–Si85": 121}}, {"state": "the arriving gas", "is": "a molecule of Cl₂", "lengths_Å": {"Cl127–Cl128": 1.99}, "bonded_neighbours_Å": {"Cl127": "Cl128 1.99", "Cl128": "Cl127 1.99"}, "bader_charges_e": {"Cl127": 0.0, "Cl128": 0.0}, "homo_lumo_gap_eV": {"r²SCAN+rVV10": 3.5, "HSE06-D3(BJ)": 4.8}}, {"state": "the path's start", "is": "a minimum", "energy_eV": -0.18, "lengths_Å": {"Si64–Cl127": 3.81, "O120–Cl128": 3.3, "Cl127–Cl128": 1.99, "Si64–O120": 1.61}, "bonded_neighbours_Å": {"Si64": "O71 1.60, O120 1.61, O83 1.61, O62 1.62", "O120": "Si85 1.60, Si64 1.61", "Cl127": "Cl128 1.99", "Cl128": "Cl127 1.99"}, "bader_charges_e": {"Si64": 3.24, "O120": -1.61, "Cl127": 0.0, "Cl128": 0.01, "sum over the atoms from the gas": 0.01}, "gap_eV": {"r²SCAN+rVV10": 3.48, "HSE06-D3(BJ)": 4.79}, "dipole_e_Å": -0.37}, {"state": "the saddle", "is": "a saddle", "lengths_Å": {"Si64–Cl127": 2.36, "O120–Cl128": 2.01, "Cl127–Cl128": 2.77, "Si64–O120": 1.74}, "angles_deg": {"Cl128–Cl127–Si64": 78, "O120–Si64–Cl127": 85, "Cl127–Cl128–O120": 70, "Si64–O120–Cl128": 120}, "imaginary_wavenumber_per_cm": 280, "bonded_neighbours_Å": {"Si64": "O83 1.61, O71 1.62, O62 1.70, O120 1.74, Cl127 2.36", "O120": "Si85 1.67, Si64 1.74, Cl128 2.01", "Cl127": "Si64 2.36", "Cl128": "O120 2.01"}, "bader_charges_e": {"Si64": 3.21, "O120": -1.39, "Cl127": -0.34, "Cl128": 0.1, "sum over the atoms from the gas": -0.24}, "moments_muB": {"cell": 2.0, "Cl128": 1.07, "Cl127": 0.53, "O120": 0.31}, "gap_eV": {"r²SCAN+rVV10": 0.61, "HSE06-D3(BJ)": 1.66}, "dipole_e_Å": -0.31}, {"state": "intermediate 1", "is": "a minimum", "energy_eV": 3.39, "lengths_Å": {"Si64–Cl127": 2.18, "O120–Cl128": 1.74, "Cl127–Cl128": 2.97, "Si64–O120": 1.86}}, {"state": "the path's end", "is": "no minimum, but the point to which the atoms were dragged", "energy_eV": 3.75, "lengths_Å": {"Si64–Cl127": 2.12, "O120–Cl128": 1.7, "Cl127–Cl128": 3.13, "Si64–O120": 2.33}}]}, "structures": {"about": "Positions in Å of the reacting groups and the atoms that hold them, with the vacuum along +z. The minima and saddles are r²SCAN+rVV10's. The slab is periodic in its plane, so two bonded atoms may be printed a cell apart.", "the path's start": "O62 -1.50 3.45 11.68; Si64 -1.37 3.51 13.30; O71 -0.34 4.66 13.71; O83 -2.82 3.79 13.94; Si85 0.50 1.43 13.28; O120 -0.86 2.08 13.83; Cl127 -0.66 2.97 17.01; Cl128 -0.88 1.00 16.94", "the saddle": "O62 -1.60 3.25 11.92; Si64 -1.43 3.63 13.57; O71 -0.25 4.71 13.34; O83 -2.99 3.89 13.91; Si85 0.49 1.40 13.24; O120 -0.93 2.00 13.90; Cl127 -1.00 4.03 15.85; Cl128 -1.10 1.26 15.76"}, "notes_on_the_results": {"doubts": ["Its highest filled level lies at its back.", "Another proposed path, which might be lower, came to nothing in DFT. The path has a hump, beyond which no minimum was found.", "The total spin changes between the path's start and the saddle. The crossing between the spin states wasn't calculated, and may lie higher or slow the step.", "The total spin changes between the saddle and intermediate 1. The crossing between the spin states wasn't calculated, and may lie higher or slow the step.", "The single point of the saddle, whose energy is the one used, lies 0.34 eV below the run that made its structure, so the two are probably in different electronic states."]}, "run_times": ["search for the lowest product with the learned potential PET-MAD and D3(BJ), 2 runs (128 atoms): 218 to 257 s each on 16 vCPUs (Intel Xeon).", "search for the step's paths with the learned potential PET-MAD and D3(BJ) (128 atoms): 4,712 s on 16 vCPUs (AMD EPYC).", "starts for a second search with the learned potential PET-MAD and D3(BJ) (128 atoms): 256 s on 8 vCPUs (Intel Xeon).", "searches for saddles and their ends with a learned potential, and not DFT (128 atoms): 118 s on one shared H100.", "first guesses at the step's saddles with the learned potential PET-MAD and D3(BJ) (128 atoms): 232 s on 16 vCPUs (Intel Xeon).", "relaxations with a learned potential, and not DFT (128 atoms): 50 s on one shared H100.", "checks of the proposed structures with the learned potential PET-MAD and D3(BJ) (128 atoms): 13 s on 8 vCPUs (Intel Xeon).", "search for open lines to the bond with the learned potential PET-MAD and D3(BJ) (128 atoms): 638 s on 16 vCPUs (AMD EPYC).", "search for an intact product with the learned potential PET-MAD and D3(BJ) (128 atoms): 1,033 s on 16 vCPUs (AMD EPYC).", "single points of a molecule or a capped cluster in HSE06-D3(BJ), ωB97M-V, r²SCAN+rVV10, in a triple-zeta basis, in PySCF, 3 runs (2 to 14 atoms): 11 to 100 s each on 8 vCPUs (AMD EPYC, Intel Xeon).", "CCSD(T) of a molecule or a capped cluster in a triple-zeta basis, with MP2 in a quadruple-zeta one, in PySCF, 2 runs (2 to 12 atoms): 8 to 118 s each on 8 vCPUs (AMD EPYC, Intel Xeon).", "CCSD(T) of a molecule or a capped cluster in a triple-zeta basis, with MP2 in a quadruple-zeta one, in PySCF (14 atoms): 476 s on 16 vCPUs (AMD EPYC)."]}